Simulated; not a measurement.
{"formula": "BiFe6O2(PO4)6", "space_group": "Pm", "property": "band gap", "method": {"name": "HSE06, without phonons or spin–orbit coupling", "program": "dft", "known_error": "In our tests HSE06 left no gap in two magnets that are measured to have one of about 1 eV or more."}, "notes": ["The calculation keeps the crystal's symmetry, so it could miss a gap that needs orbitals or charges to order, or atoms to pair.", "The remaining notes are on the crystal's structure and ground state.", "r²SCAN+U can choose the wrong magnetic order, or give one to a crystal that really has none."], "caution": "The crystal's structure or ground state is in some doubt; see the notes after the results.", "structure": {"cell": {"a": 7.555, "b": 6.314, "c": 10.276, "beta": 100.1}, "sites": [["Bi", "1a", -0.0027, 0, 0.0005], ["Fe", "1a", -0.0011, 0, 0.387], ["Fe", "1a", 0.4228, 0, 0.6175], ["Fe", "1b", 0.2989, 0.5, 0.9902], ["Fe", "1b", 0.8568, 0.5, 0.7409], ["Fe", "2c", 0.6425, 0.2551, 0.1916], ["P", "1a", 0.3335, 0, 0.2949], ["P", "1a", 0.3889, 0, 0.9455], ["P", "1a", 0.8578, 0, 0.6691], ["P", "1b", 0.4223, 0.5, 0.6993], ["P", "1b", 0.9151, 0.5, 0.4195], ["P", "1b", 0.9651, 0.5, 0.0668], ["O", "1a", 0.1389, 0, 0.2118], ["O", "1a", 0.284, 0, 0.4353], ["O", "1a", 0.4353, 0, 0.8089], ["O", "1a", 0.5638, 0, 0.0495], ["O", "1a", 0.665, 0, 0.5915], ["O", "1a", 0.776, 0, 0.2776], ["O", "1a", 0.9908, 0, 0.5739], ["O", "1b", 0.157, 0.5, 0.1407], ["O", "1b", 0.2987, 0.5, 0.8011], ["O", "1b", 0.53, 0.5, 0.0879], ["O", "1b", 0.6192, 0.5, 0.7716], ["O", "1b", 0.7359, 0.5, 0.3153], ["O", "1b", 0.8678, 0.5, 0.5572], ["O", "1b", 0.9951, 0.5, 0.9216], ["O", "2c", 0.0218, 0.3055, 0.391], ["O", "2c", 0.2653, 0.1855, 0.9722], ["O", "2c", 0.3869, 0.3039, 0.6098], ["O", "2c", 0.4366, 0.1985, 0.271], ["O", "2c", 0.8589, 0.2985, 0.0909], ["O", "2c", 0.8931, 0.1903, 0.7646]], "relaxed_in": "r²SCAN+U (U = 2.5 eV on Fe)", "starting_structure": "a calculated one from the Alexandria database"}, "values": {"band_gap_eV": 0.0, "sizes_of_the_largest_moments_within_atomic_spheres_μB": {"Fe": 3.99, "O": 0.15}}, "ground_state": {"method": "r²SCAN+U", "program": "dft", "energy_above_hull_meV_per_atom": 51, "band_gap_eV": 0.0, "band_gap_with_spin_orbit_eV": 0.0, "magnetic_order": "antiferromagnetic", "kind_of_order_is_decided_in_this_method": false}, "notes_on_the_results": {"notes": ["The remaining notes are on the crystal's structure and ground state.", "The magnetic order is undecided, since the lowest states are too close to rank with confidence.", "The ground state's Fermi level lies about 0.3 eV below a gap of about 2.0 eV, with 2 holes between them for every 78 atoms. A functional without exact exchange, or a high symmetry, can spread out a carrier that the real crystal traps.", "The crystal comes out as a metal with its U, which suits insulators: a U favours moments, and an order of charges or orbitals that would open a gap can be missed."]}, "run_times": {"this_property": ["HSE06 single point with band energies, 2 runs (78 atoms, 9 k-points, bands at 3 k-points, spin-polarised): 3.3 to 4.2 min each on 32 vCPUs (AMD EPYC).", "PBEsol+U single point, 2 runs (78 atoms, 4 k-points, spin-polarised): 45 to 48 s each on 4 vCPUs (AMD EPYC).", "PBEsol+U search for the lowest filling of the orbitals (78 atoms, 4 k-points, spin-polarised, light settings): 3.2 min on 4 vCPUs (AMD EPYC).", "Together these used 4.3 vCPU-hours."]}}